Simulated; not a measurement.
{"formula": "RbLiSe", "space_group": "P4/nmm", "property": "relaxed structure and formation energy", "method": {"name": "r²SCAN+rVV10", "program": "dft", "known_error": "On compounds with a large volume per atom in our tests, it missed measured formation enthalpies by 0.06 eV per atom and volumes by 1.7% on average. Its competing phases and elements may have used any of our builds. Put on one zero, their energies agreed within 0.13 meV per atom in nine of ten, but about one magnetic run in fifty ended in another state."}, "notes": ["A learned potential took the relaxation's first steps, and DFT finished it. No distortion of lower symmetry was looked for, except any that an order of spins or orbitals brings, so the crystal may be unstable against one.", "The hull is built from a list of measured and predicted phases of these elements, in the same method. Most of those were relaxed by a learned potential and then loosely by DFT, which in a few left the potential's cell as it was.", "The formation energy is relative to bcc Rb, bcc Li and trigonal Se.", "The gap in r²SCAN+rVV10 is typically 20 to 30% too narrow, by our tests."], "caution": "Some of these results are doubtful; see the notes after them.", "values": {"formation_energy_eV_per_atom": -1.394, "energy_above_hull_meV_per_atom": 0, "cohesive_energy_eV_per_atom": 3.11, "band_gap_eV": 2.97, "gap_is_direct": false, "least_direct_gap_eV": 3.03, "density_g_per_cm3": 3.65, "volume_Å3_per_atom": 25.98, "magnetic_order": "none", "dimensions_of_bonding": 3, "is_polar": false, "nearest_neighbours_Å": {"Li–Se": 2.66, "Rb–Li": 3.42}, "neighbours": {"Rb": "4 Li at 3.42 Å, 6 Se (4 at 3.45, 1 at 3.55 and 1 at 3.89 Å) and 4 Rb at 4.00 Å", "Li": "4 Se at 2.66 Å, 4 Li at 3.24 Å and 4 Rb at 3.42 Å [LiSe₄ tetrahedron, angles 105 to 119°]", "Se": "4 Li at 2.66 Å and 5 Rb (4 at 3.45 and 1 at 3.55 Å)"}, "lowest_mixture_of_other_formulas": [{"formula": "Li2Se", "space_group": "Fm-3m", "share_of_atoms": 0.5, "formation_energy_eV_per_atom": -1.42, "structure_is_from": "the Materials Project"}, {"formula": "Rb2Se", "space_group": "Pnma", "share_of_atoms": 0.5, "formation_energy_eV_per_atom": -1.264, "structure_is_by_analogy": true}], "energy_above_that_mixture_meV_per_atom": -52}, "structure": {"origin_choice": 2, "cell": {"a": 4.577, "c": 7.442}, "sites": [["Rb", "2c", 0.25, 0.25, 0.3417], ["Li", "2a", 0.75, 0.25, 0], ["Se", "2c", 0.25, 0.25, 0.8187]], "relaxed_in": "r²SCAN+rVV10", "before_relaxation": {"source": "a calculated one from the Materials Project", "space_group": "P4/nmm", "origin_choice": 2, "cell": {"a": 4.602, "c": 7.51}, "sites": [["Rb", "2c", 0.25, 0.25, 0.3392], ["Li", "2a", 0.75, 0.25, 0], ["Se", "2c", 0.25, 0.25, 0.8202]]}}, "notes_on_the_results": {"notes": ["Through its 4 Se, Li shares edges with 4 Li, and corners with 4 Li (Li–Se–Li 119°). That count leaves out Rb.", "The Rb₂Se in the mixture lies 3 meV per atom below a measured form, which is in space group Fm-3m (COD 1535077).", "Learned potentials relaxed some other structures of this formula and put them higher, and DFT didn't calculate them, so one may still be lower. The nearest is in space group Pnma, and is estimated to lie about 45 meV per atom higher.", "The relaxed crystal is itself among the listed phases, one from the Materials Project, and the Materials Project or the COD lists a sample in its space group.", "No moments survive from a start with parallel spins.", "The band gap is indirect, from Z to Γ. The least direct gap lies at Γ."]}, "run_times": {"relaxation_and_ground_state": ["r²SCAN+rVV10 single point, 2 runs (6 atoms): 5 s (256 k-points) and 6 s (75 k-points, spin-polarised) on 4 vCPUs (AMD EPYC).", "r²SCAN+rVV10 relaxation (6 atoms, 75 k-points, 7 steps): 6 s on 4 vCPUs (AMD EPYC).", "r²SCAN+rVV10 single point with band energies, 2 runs (6 atoms, 75 k-points): 5 s (bands at 11 k-points) and 8 s (bands at 63 k-points) on 4 vCPUs (AMD EPYC).", "Together these used 2.0 vCPU-minutes."]}}